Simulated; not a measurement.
{"title": "an adsorbed RuCl taking Cl from the terrace, and leaving as RuCl₂, on RuAl(110) with 4 Cl on the cell's terrace", "sort": "a metal adatom's uptake of a ligand, and its desorption", "process": "chemical etching, by neutral molecules or atoms in a vacuum, with no ions, light or solvent", "equation": "*RuCl + *Cl → RuCl₂(g)", "notation": "A star marks an atom or group that is bound to the metal, and (g) one molecule in the gas. The adatom is written with every ligand that touches it, whether or not that also touches the terrace.", "surface": "RuAl(110), with one Ru adatom as *RuCl, and 4 further Cl on the terrace in each cell (4.0 per nm²). A learned potential relaxed 240 arrangements, and DFT 3 of the lowest that have just those ligands on the adatom, a further Cl near it and a whole terrace. The lowest that kept those ligands and the terrace in DFT is used, and another form may be lower.", "series": [{"series": "A metal's adatom takes a ligand from the terrace and desorbs (the element that it takes: Cl; the atoms of that element that it already has: 1; its other ligands, which are O atoms: 0; the atoms of that element on the cell's terrace: 4)", "what_changes": "the metal and its face", "here": "Ru on RuAl(110)"}, {"series": "A metal's adatom takes a ligand from the terrace and desorbs (the metal and its face: Ru on RuAl(110); the atoms of that element that it already has: 1; its other ligands, which are O atoms: 0; the atoms of that element on the cell's terrace: 4)", "what_changes": "the element that it takes", "here": "Cl"}, {"series": "A metal's adatom takes a ligand from the terrace and desorbs (the metal and its face: Ru on RuAl(110); the element that it takes: Cl; its other ligands, which are O atoms: 0; the atoms of that element on the cell's terrace: 4)", "what_changes": "the atoms of that element that it already has", "here": 1}, {"series": "A metal's adatom takes a ligand from the terrace and desorbs (the metal and its face: Ru on RuAl(110); the element that it takes: Cl; the atoms of that element that it already has: 1; its other ligands, which are O atoms: 0)", "what_changes": "the atoms of that element on the cell's terrace", "here": 4}], "method": {"slab": "The slab was cut from the bulk crystal, with 4 atomic layers. The lowest 2 are held at the bulk's places. For this record DFT relaxed all but the 32 held atoms of the slab's 70 (Al₃₂Ru₃₃Cl₅), in a periodic cell of 11.91 by 10.31 Å at 125° (1.00 nm²) that is 22.5 Å high.", "dft": "Plane-wave PAW DFT, with a cutoff of 510 eV (around which the plane waves fade out), a 3×3 mesh of k-points centred on Γ, Gaussian smearing of 0.2 eV and a dipole correction. Each gas is one molecule in a box, at the same cutoff. Structures were converged on r²SCAN+rVV10's own forces, to 0.03 eV/Å unless a doubt says otherwise, by our optimiser, in which a learned potential only chooses the next point. Each energy is then a single point with a search for lower electronic states, magnetic ones included. The values in rev-vdW-DF2 and RPBE are such single points on r²SCAN+rVV10's structures, and not those methods' own minima or saddles. RPBE has no dispersion term, so can put a state that dispersion binds, as it does a large adsorbed molecule, far too high.", "search": "Paths were searched with the potential PET-MAD (PET-MAD-S 1.6, learned from r²SCAN without spin), with D3(BJ) added. From 6 choices of reacting atoms it relaxed 415 poses with the bonds half made, tried to climb from 65 of them to saddles, and drove the bonds from 40 other starts, and found 74 paths, repeats included. The choices were of these sorts: with Cl pulled along the terrace; with Cl pulled off the terrace. 4 of the lowest paths were then tried in DFT. The record gives the lowest, preferring those without side reactions. Each saddle has a negative curvature in DFT, and was followed down on both sides. A lower path, or another reaction altogether, may exist. Beside those counts, a second search from 76 new starts, with another learned potential, offered DFT three further paths. The path that is given came from it. A further search with the first potential set a terrace's Cl down all around the group, and pulled it in from 5 places where it came to rest. That gave no path, or none that looked clearly better, for DFT to follow. Lastly, a learned potential tried 251 hops, turns and uptakes, in search of a lower route, with any minima that the terrace's symmetry or an exchange of like atoms relates taken as one. That gave none that DFT confirmed as clearly lower.", "zero_point_terms": "They are harmonic, from the vibrations of 9 atoms at and around the reacting bonds, with all the others held.", "warnings": "The optimiser's points go through the program's interface for dynamics, which can warn of a trajectory's energy whenever the search jumps to an unrelated structure. A real change of electronic state at a given structure shows against its single point, and is then listed as a doubt."}, "known_errors": ["This sort of step hasn't been checked against measurements. In a related check of 14 measured bonds of H, O, Cl and I atoms to metals, r²SCAN+rVV10 overbound by a mean 12% (28% in the four with a halogen), where RPBE erred by 5%.", "In 25 such steps whose site and path were searched again, from other seeds and harder, the barrier moved by a mean 0.09 eV (16%). It fell by 0.1 to 0.2 eV in four, and rose by 0.1 to 0.5 eV in six. ", "Energies are electronic ones, extrapolated to no smearing, with no zero-point, thermal or entropy terms and no spin–orbit coupling. They hold for this slab and coverage, and the slab's size wasn't varied for this case.", "The adatom stands for one that a step edge, an ion or earlier etching has supplied, and the cost of making it isn't included. Real metals often etch through a thicker reacted layer, or as dimers and trimers, which weren't calculated."], "doubts": ["The leaving molecule has an open shell, for which semilocal DFT without spin–orbit coupling is less sure. That bears only on the energies to the gas.", "Some of these results are doubtful; see the notes after them."], "reacting_bonds": {"mechanism_searched": "The adatom binds one more Cl, which may also stay bound to the terrace. The path ends at the adsorbed RuCl₂, if that has a minimum, and the desorption is then given only as an energy.", "bonds_to_form": ["Ru65–Cl67"], "bonds_free_to_break_or_stay": ["Ru52–Cl67", "Ru54–Cl67"]}, "outcome": "One saddle was found on the path. The step's largest rise is from the surface before the step to the products apart. The path's end is barely a minimum, and would hardly last. At the path's end the new ligand is on 1 terrace atom.", "values": [{"quantity": "barrier", "definition": "The energy of the saddle less that of the surface before the step.", "eV": {"r²SCAN+rVV10": 0.74, "rev-vdW-DF2": 0.81, "RPBE": 0.66}, "agreement": "The slab's 2 methods with dispersion span 0.07 eV, or 9% of r²SCAN+rVV10's value.", "zero_point_term_to_add_eV": {"r²SCAN+rVV10": -0.03}}, {"quantity": "reverse barrier", "definition": "The energy of the saddle less that of the path's end.", "eV": {"r²SCAN+rVV10": 0.0, "rev-vdW-DF2": 0.08, "RPBE": 0.08}, "agreement": "The slab's 2 methods with dispersion span 0.08 eV.", "zero_point_term_to_add_eV": {"r²SCAN+rVV10": -0.01}}, {"quantity": "largest rise", "definition": "Each method's own largest rise from one state to a later one, between the reactants and the products, among the states that it calculated. In r²SCAN+rVV10 it's from the surface before the step to the products apart.", "eV": {"r²SCAN+rVV10": 4.76, "rev-vdW-DF2": 5.09, "RPBE": 3.49}, "agreement": "The slab's 2 methods with dispersion span 0.33 eV, or 7% of r²SCAN+rVV10's value.", "zero_point_term_to_add_eV": {"r²SCAN+rVV10": -0.05}}, {"quantity": "reaction energy", "definition": "The energy of the products apart less that of the surface before the step. It's negative where the step releases energy. The surface after is the lowest of 6 relaxed forms.", "eV": {"r²SCAN+rVV10": 4.76, "rev-vdW-DF2": 5.09, "RPBE": 3.49}, "agreement": "The slab's 2 methods with dispersion agree on the sign, and span 0.33 eV, or 7% of r²SCAN+rVV10's value. RPBE, without dispersion, has the same sign as r²SCAN+rVV10.", "zero_point_term_to_add_eV": {"r²SCAN+rVV10": -0.05}}, {"quantity": "reaction energy before anything leaves", "definition": "The energy of the path's end less that of the surface before the step. The path's end may not be the adsorbed product's lowest form.", "eV": {"r²SCAN+rVV10": 0.74, "rev-vdW-DF2": 0.73, "RPBE": 0.59}, "agreement": "The slab's 2 methods with dispersion agree on the sign, and span 0.01 eV, or 1% of r²SCAN+rVV10's value. RPBE, without dispersion, has the same sign as r²SCAN+rVV10.", "zero_point_term_to_add_eV": {"r²SCAN+rVV10": -0.02}}, {"quantity": "desorption energy of what leaves", "definition": "The energy of the products apart less that of the path's end. It includes the surface's relaxation afterwards, and no barrier to it was searched for. The path's end may not be the adsorbed product's lowest form.", "eV": {"r²SCAN+rVV10": 4.02, "rev-vdW-DF2": 4.36, "RPBE": 2.9}, "agreement": "The slab's 2 methods with dispersion agree on the sign, and span 0.34 eV, or 8% of r²SCAN+rVV10's value. RPBE, without dispersion, has the same sign as r²SCAN+rVV10.", "zero_point_term_to_add_eV": {"r²SCAN+rVV10": -0.03}}, {"quantity": "reaction energy to the lowest adsorbed product found", "definition": "The energy of the lowest adsorbed product of a separate search, to which no path was calculated, less that of the surface before the step. In it the adatom is on 4 terrace atoms, and has Cl at 2.33 Å (on 1 terrace atom) and Cl at 2.34 Å (on 1 terrace atom).", "eV": {"r²SCAN+rVV10": 0.28, "rev-vdW-DF2": 0.48, "RPBE": 0.39}, "agreement": "The slab's 2 methods with dispersion agree on the sign, and span 0.20 eV, or 71% of r²SCAN+rVV10's value. RPBE, without dispersion, has the same sign as r²SCAN+rVV10."}, {"quantity": "desorption energy from the lowest adsorbed product found", "definition": "The energy of the products apart less that of this adsorbed product. No barrier to it was searched for.", "eV": {"r²SCAN+rVV10": 4.48, "rev-vdW-DF2": 4.61, "RPBE": 3.1}, "agreement": "The slab's 2 methods with dispersion agree on the sign, and span 0.13 eV, or 3% of r²SCAN+rVV10's value. RPBE, without dispersion, has the same sign as r²SCAN+rVV10."}], "rate_constants": {"about": "log₁₀ of rates in s⁻¹ over one saddle at one site, by harmonic transition-state theory. Each takes its method's energies, and r²SCAN+rVV10's quantum vibrations of the atoms that the zero-point terms cover, with those under 50 cm⁻¹ raised to that. The spread is that of the methods with dispersion. It isn't the whole error, since tunnelling, other paths, anharmonic motion and the other atoms' entropy are left out. None is given where a barrier is too low for the theory, or from a molecule that the method binds by under 3kT. They haven't been checked against measurements, and aren't rates of growth or etching.", "tables": [{"of": "From the surface before the step over the saddle. The products lie above this saddle, so the whole step can be far slower.", "rates": [{"celsius": 25, "log10_per_second": {"r²SCAN+rVV10": 1.0, "rev-vdW-DF2": -0.1, "RPBE": 2.3}, "spread_in_decades": 1.1}, {"celsius": 250, "log10_per_second": {"r²SCAN+rVV10": 6.3, "rev-vdW-DF2": 5.7, "RPBE": 7.1}, "spread_in_decades": 0.6}, {"celsius": 600, "log10_per_second": {"r²SCAN+rVV10": 9.2, "rev-vdW-DF2": 8.8, "RPBE": 9.7}, "spread_in_decades": 0.4}]}, {"of": "Backwards from the path's end over the saddle.", "rates": [{"celsius": 25, "log10_per_second": {"r²SCAN+rVV10": null, "rev-vdW-DF2": 11.2, "RPBE": 11.2}}, {"celsius": 250, "log10_per_second": {"r²SCAN+rVV10": null, "rev-vdW-DF2": 11.7, "RPBE": 11.7}}, {"celsius": 600, "log10_per_second": {"r²SCAN+rVV10": null, "rev-vdW-DF2": 12.0, "RPBE": 12.0}}]}]}, "notes": ["In the surface after the step the other adsorbed Cl atoms are in the lowest arrangement that was relaxed for this record, so the energies to the gas include their rearranging.", "In rev-vdW-DF2 the atoms' moments differ much from r²SCAN+rVV10's in the surface before the step, the saddle, the path's end and the surface after the step.", "In RPBE the atoms' moments differ much from r²SCAN+rVV10's in the surface before the step, the saddle, the path's end and the surface after the step."], "states": {"about": "All of these are r²SCAN+rVV10's, unless a key names another method. An atom's number is its place in the cell, and a bonded neighbour is any atom within about 1.3 times the sum of the covalent radii, which at a saddle can be a mere contact. Energies count from the surface before the step, with any arriving gas far away. An imaginary wavenumber is from DFT's curvature along a direction that the optimiser's model gave, so its size is a lower limit. Atoms' moments are Hirshfeld's. Where a molecule has no bound empty level, its LUMO is a state of its box. A d band's centre is taken from 10 eV below the Fermi level to 5 eV above. The dipole is the whole cell's, and is positive where its positive end is on top.", "in_order": [{"state": "the surface before the step", "is": "a minimum", "energy_eV": 0.0, "lengths_Å": {"Ru65–Cl67": 3.65, "Ru52–Cl67": 2.48, "Ru54–Cl67": 2.48}, "bonded_neighbours_Å": {"Ru52": "Cl67 2.48, Cl69 2.52, Al60 2.58, Al63 2.61, Al58 2.62, Al57 2.63, Al44 2.68, Al42 2.68, Ru50 2.90, Ru54 3.00, Ru36 3.06, Ru37 3.08", "Ru54": "Cl67 2.48, Cl68 2.52, Al60 2.58, Al59 2.61, Al62 2.62, Al57 2.63, Al44 2.68, Al46 2.68, Ru56 2.90, Ru52 3.00, Ru38 3.06, Ru39 3.08", "Ru65": "Cl66 2.21, Ru51 2.32, Ru49 2.32, Al64 2.53, Al57 2.84", "Cl67": "Al57 2.35, Ru54 2.48, Ru52 2.48"}, "bader_charges_e": {"Ru52": -1.24, "Ru54": -1.24, "Ru65": -0.24, "Cl67": -0.64}, "moments_muB": {"cell": 4.78, "Ru52": 0.28, "Ru54": 0.28, "Ru65": -0.02, "Cl67": 0.02}, "work_function_eV": 5.36, "d_band_centres_from_the_fermi_level_eV": {"Ru52": -1.45, "Ru54": -1.45, "Ru65": -1.75}, "cell's_moment_by_method_muB": {"r²SCAN+rVV10": 4.8, "rev-vdW-DF2": 0.0, "RPBE": 0.0}, "dipole_e_Å": -0.29}, {"state": "the path's start", "is": "a minimum", "energy_eV": 0.0, "lengths_Å": {"Ru65–Cl67": 3.64, "Ru52–Cl67": 2.49, "Ru54–Cl67": 2.49}}, {"state": "the saddle", "is": "a saddle", "energy_eV": 0.74, "lengths_Å": {"Ru65–Cl67": 2.49, "Ru52–Cl67": 3.18, "Ru54–Cl67": 3.13}, "angles_deg": {"Ru52–Cl67–Ru65": 111, "Ru54–Cl67–Ru65": 112}, "imaginary_wavenumber_per_cm": 56, "bonded_neighbours_Å": {"Ru52": "Cl69 2.50, Al57 2.55, Al60 2.55, Al63 2.61, Al42 2.62, Al58 2.63, Al44 2.65, Ru50 2.94, Ru54 3.01, Ru36 3.01, Ru37 3.03", "Ru54": "Cl68 2.50, Al57 2.55, Al60 2.55, Al59 2.61, Al46 2.62, Al62 2.63, Al44 2.65, Ru56 2.95, Ru52 3.01, Ru38 3.01, Ru39 3.04", "Ru65": "Cl66 2.24, Cl67 2.49, Ru51 2.34, Ru49 2.35, Al57 2.75, Al64 2.85", "Cl67": "Al57 2.39, Ru65 2.49"}, "bader_charges_e": {"Ru52": -1.44, "Ru54": -1.43, "Ru65": 0.2, "Cl67": -0.64}, "moments_muB": {"cell": -1.02, "Ru52": -0.54, "Ru54": -0.54, "Ru65": -1.03, "Cl67": -0.11}, "work_function_eV": 5.51, "dipole_e_Å": -0.37}, {"state": "the path's end", "is": "a minimum", "energy_eV": 0.74, "lengths_Å": {"Ru65–Cl67": 2.36, "Ru52–Cl67": 3.5, "Ru54–Cl67": 3.5}, "bonded_neighbours_Å": {"Ru52": "Cl69 2.50, Al57 2.52, Al60 2.55, Al42 2.59, Al63 2.61, Al58 2.63, Al44 2.64, Ru50 2.91, Ru36 2.98, Ru37 3.00, Ru54 3.05", "Ru54": "Cl68 2.50, Al57 2.52, Al60 2.55, Al46 2.58, Al59 2.61, Al62 2.63, Al44 2.64, Ru56 2.91, Ru38 2.97, Ru39 3.00, Ru52 3.05", "Ru65": "Cl66 2.25, Cl67 2.36, Ru49 2.34, Ru51 2.34, Al57 2.78, Al64 2.84", "Cl67": "Ru65 2.36, Al57 2.49"}, "bader_charges_e": {"Ru52": -1.53, "Ru54": -1.53, "Ru65": 0.25, "Cl67": -0.6}, "moments_muB": {"cell": -0.99, "Ru52": -0.51, "Ru54": -0.5, "Ru65": -0.9, "Cl67": -0.1}, "work_function_eV": 5.55, "dipole_e_Å": -0.4}, {"state": "the surface after the step", "is": "a minimum", "bonded_neighbours_Å": {"Ru52": "Al63 2.53, Al58 2.54, Al44 2.55, Al60 2.56, Al57 2.59, Al42 2.59, Ru54 2.90, Ru37 2.94, Ru36 2.97, Ru50 3.05", "Ru54": "Al59 2.53, Al62 2.54, Al44 2.55, Al60 2.56, Al57 2.59, Al46 2.59, Ru52 2.90, Ru39 2.94, Ru38 2.97, Ru56 3.05"}, "bader_charges_e": {"Ru52": -1.86, "Ru54": -1.86}, "moments_muB": {"cell": -0.57, "Ru52": -0.32, "Ru54": -0.32}, "work_function_eV": 4.98, "cell's_moment_by_method_muB": {"r²SCAN+rVV10": 0.6, "rev-vdW-DF2": 0.0, "RPBE": 0.0}, "dipole_e_Å": -0.08}, {"state": "the leaving gas", "is": "a molecule of RuCl₂", "lengths_Å": {"Ru65–Cl67": 2.23}, "bonded_neighbours_Å": {"Ru65": "Cl66 2.23, Cl67 2.23", "Cl67": "Ru65 2.23"}, "bader_charges_e": {"Ru65": 1.02, "Cl67": -0.51}, "moments_muB": {"molecule": 4.0, "Ru65": 3.38, "Cl66": 0.31, "Cl67": 0.31}, "homo_lumo_gap_eV": {"r²SCAN+rVV10": 1.46}}]}, "structures": {"about": "Positions in Å of the reacting groups and the atoms that hold them, with the vacuum along +z. The minima and saddles are r²SCAN+rVV10's. The slab is periodic in its plane, so two bonded atoms may be printed a cell apart.", "the path's start": "Ru49 2.92 4.18 12.23; Ru51 6.01 4.18 12.23; Ru52 2.97 8.40 12.45; Ru54 5.96 8.40 12.45; Al57 4.47 6.25 12.31; Al64 4.46 1.95 12.36; Ru65 4.47 3.94 13.95; Cl66 4.47 3.22 16.04; Cl67 4.46 7.57 14.25", "the saddle": "Ru49 2.94 4.20 12.28; Ru51 5.99 4.20 12.27; Ru52 2.96 8.40 12.38; Ru54 5.97 8.40 12.39; Al57 4.46 6.35 12.24; Al64 4.46 2.01 12.34; Ru65 4.47 4.29 14.06; Cl66 4.47 3.22 16.03; Cl67 4.51 6.72 14.60", "the path's end": "Ru49 2.96 4.20 12.28; Ru51 5.97 4.20 12.28; Ru52 2.94 8.41 12.34; Ru54 5.99 8.41 12.34; Al57 4.47 6.39 12.33; Al64 4.47 1.99 12.33; Ru65 4.46 4.23 14.07; Cl66 4.46 2.97 15.93; Cl67 4.46 6.46 14.82"}, "notes_on_the_results": {"doubts": ["In r²SCAN+rVV10 this slab is slightly lower with weak magnetic moments, which may be an artefact of the functional.", "The program warned of the electronic state or energy of the lowest adsorbed product (changed spin).", "The program warned of the electronic state or energy of the saddle (changed spin).", "The program warned of the electronic state or energy of the path's end (changed spin).", "The program warned of the electronic state or energy of the surface after the step (changed order)."]}, "run_times": ["search for an adatom's site with the learned potential PET-MAD and D3(BJ), 2 runs (70 atoms): 488 to 629 s each on 16 vCPUs (AMD EPYC).", "r²SCAN+rVV10 relaxation, with the learned potential PET-MAD choosing the steps, 16 runs (67 to 70 atoms): 216 to 6,659 s each on 16 vCPUs (AMD EPYC, AMD EPYC 9755, Intel Xeon, Intel Xeon 6975P-C).", "r²SCAN+rVV10 single point, with a search for lower electronic states, 19 runs (67 to 70 atoms): 672 to 2,828 s each on 16 vCPUs (AMD EPYC, AMD EPYC 9755, Intel Xeon, Intel Xeon 6975P-C).", "r²SCAN+rVV10 relaxations of a molecule in the DFT code, from several shapes and spins (3 atoms): 1,335 s on 8 vCPUs (AMD EPYC).", "starts for a second search with the learned potential PET-MAD and D3(BJ), 2 runs (70 atoms): 310 to 343 s each on 8 vCPUs (Intel Xeon).", "searches for saddles and their ends with a learned potential, and not DFT, 7 runs (70 atoms): 18 to 157 s each on one shared H100.", "single points on a second search's paths with the learned potential PET-MAD and D3(BJ), 2 runs (70 atoms): 39 to 48 s each on 4 vCPUs (AMD EPYC).", "search for the step's paths with the learned potential PET-MAD and D3(BJ), 2 runs (70 atoms): 628 to 1,322 s each on 16 vCPUs (AMD EPYC).", "r²SCAN+rVV10 search for saddles and their ends in the DFT code, with the learned potential PET-MAD choosing the steps (70 atoms): 4,930 s on 16 vCPUs (AMD EPYC).", "relaxations with the learned potential PET-MAD and D3(BJ) (67 atoms): 516 s on 8 vCPUs (AMD EPYC).", "r²SCAN+rVV10 relaxation of a molecule in the DFT code, with the learned potential PET-MAD choosing the steps, 2 runs (3 atoms): 97 to 263 s each on 8 vCPUs (AMD EPYC, Intel Xeon).", "r²SCAN+rVV10 single point of a molecule in the DFT code, with a search for lower electronic states, 2 runs (3 atoms): 40 to 93 s each on 8 vCPUs (AMD EPYC, Intel Xeon).", "rev-vdW-DF2 single point of a molecule in the DFT code, with a search for lower electronic states (3 atoms): 36 s on 8 vCPUs (AMD EPYC 9755).", "RPBE single point of a molecule in the DFT code, with a search for lower electronic states (3 atoms): 29 s on 8 vCPUs (AMD EPYC 9755).", "rev-vdW-DF2 single point, with a search for lower electronic states, 2 runs (70 atoms): 158 to 498 s each on 16 vCPUs (Intel Xeon).", "RPBE single point, with a search for lower electronic states, 2 runs (70 atoms): 268 to 476 s each on 16 vCPUs (Intel Xeon, Intel Xeon 6975P-C).", "rev-vdW-DF2 single points on 3 structures in the DFT code, with a search for lower electronic states (70 atoms): 1,059 s on 16 vCPUs (AMD EPYC).", "RPBE single points on 3 structures in the DFT code, with a search for lower electronic states (70 atoms): 1,011 s on 16 vCPUs (AMD EPYC).", "r²SCAN+rVV10 force constants by finite differences in the DFT code, 4 runs (67 to 70 atoms): 1,955 to 3,294 s each on 16 vCPUs (AMD EPYC, AMD EPYC 9755, Intel Xeon).", "r²SCAN+rVV10 force constants by finite differences in the DFT code (3 atoms): 147 s on 8 vCPUs (AMD EPYC 9755).", "search for paths from an adatom's other sides with the learned potential PET-MAD and D3(BJ) (70 atoms): 854 s on 16 vCPUs (AMD EPYC).", "relaxations with a learned potential, and not DFT (70 atoms): 1 s on one shared H100.", "r²SCAN+rVV10 rough relaxation of a proposed saddle across its mode in the DFT code, with the learned potential PET-MAD choosing the steps, 4 runs (70 atoms): 795 to 1,180 s each on 16 vCPUs (AMD EPYC 9755)."]}